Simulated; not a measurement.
{"material": "amorphous SiO₂/largely crystalline HfO₂ with an oxide layer of 75% Ge and 25% Nb", "family": "dipole layers between amorphous silica and largely crystalline hafnia", "design": {"dopant": "Nb", "codopant": "Ge", "share": 75}, "added_cations_1e14_per_cm2": {"Ge": 5.44, "Nb": 1.81}, "method": "Learned potentials made this structure. NEP89 quenched the two films, and PET-MAD relaxed them, and then, with every mass set to 25 u, melted the middle of the stack at 5000 K, held it at 3200 K for 4.5 ps, cooled it to 1400 K in 9 ps and then to 100 K, and relaxed it. r²SCAN at 500 eV (PAW, Γ point, dipole correction) then relaxed it for up to 12 steps, towards 0.12 eV/Å. Atoms tagged 0 stayed where the potentials put them, and those tagged 2 moved as one body. The undoped stacks' and crystalline oxides' values were calculated beforehand in the DFT code, with the same PAW files. A threshold shift is the vacuum step of a blank, which is the same stack with a layer of HfO₂, less this stack's.", "check_against_measurements": "This method missed its check: for six elements, differences between mean shifts were 0.32 V off, where 0.25 was allowed and predicting no change gives 0.44. That supports a large change's direction, and not its size. The other quantities are unchecked. No measured shift was compared for Ge. No measured shift was compared for Nb.", "limits": "There is no silicon channel, gate metal or fixed charge, and the layer was put at the interface by hand. The potentials have no explicit long-range electrostatics. PET-MAD's energies favour large dipoles more than r²SCAN's do, so it probably exaggerates differences between layers. The slab's free faces can set its gap. The melt's height is fixed by an assumed volume for each oxide, which the added thickness mostly repeats.", "note": "This is one small glass. Its step scatters from glass to glass by 0.6 to 1.2 V, depending on the layer, so only the mean of many is a prediction. A state's shares are as the DFT code divides it among the atoms, and another division would give other shares.", "zero_of_the_shifts": "The blank only adds HfO₂ to HfO₂, which should shift nothing, yet its vacuum step lies 0.26 ± 0.05 V from that of the stack with no layer, for an unknown cause. So the zero of these shifts is unsure by about that much, and those from the blank were mostly more negative than the measured ones. This layer's mean shift is negative from the blank and positive from the stack with no layer, so the calculation doesn't show which way it moves a threshold.", "threshold_shift_of_all_cells_V": {"mean": -0.084, "standard_error": 0.078, "cells": 128, "mean_from_the_stack_with_no_layer": 0.18}, "r2SCAN": {"vacuum_step_hafnia_less_silica_eV": -1.178, "slab_gap_eV": 2.304, "highest_filled_state_shares": {"Si": 0.0, "O": 0.96, "Hf": 0.03, "Ge": 0.02, "Nb": 0.0}, "lowest_empty_state_shares": {"Si": 0.01, "O": 0.31, "Hf": 0.03, "Ge": 0.02, "Nb": 0.63}, "threshold_shift_V": -0.914, "largest_force_left_eV_per_angstrom": 0.119, "dopants": {"Ge": {"effective_coordination_number": 3.65, "oxygen_bond_angstrom": 1.759, "share_of_its_oxygens_on_Si": 0.65, "share_of_its_oxygens_on_Hf": 0.2}, "Nb": {"effective_coordination_number": 5.27, "oxygen_bond_angstrom": 1.948, "share_of_its_oxygens_on_Si": 0.18, "share_of_its_oxygens_on_Hf": 0.73}}, "Si_O_Si_bridges": 39, "oxygens_on_one_Si": 18, "O_O_bonds": 1}, "structure_from_the_learned_potentials": {"cell_angstrom": [10.5, 10.5, 29.0], "elements": "Si O Si Si Si O O O O Si O O Si O O O O O Si O O Si O O Si Si O Si O Si O O O O Si O O Si O Si O O O Si Si O Si Si Si O Si O O O Si O O O O O O O O Si O O O O O Si O O O Hf Hf Hf Hf Hf Hf O Hf O Hf O O O O O Hf Hf O O O O Hf O O O Hf O O O O O Hf O O O O Hf Hf Hf Hf O O O O O O O O Hf O Hf O O O Hf O O O O Hf O O O O Hf O Hf O O Hf O O Ge O O O Ge O O O O Ge O Ge O O O Ge Nb O Ge O O O O Nb", "tags": "1111011000111011111000110010011000100100011110010011110001100100001101111212212111112121222112222111121212112122121122111121122111221122222212221111111111111111111111111", "positions_angstrom": [[7.618, 4.62, 14.682], [6.348, 5.603, 14.6], [6.076, 7.56, 11.568], [2.253, 7.24, 9.386], [8.864, 7.868, 6.233], [7.402, 7.912, 12.415], [1.3, 6.003, 9.835], [5.533, 2.681, 6.57], [7.373, 4.471, 5.93], [2.384, 2.802, 8.786], [3.233, 1.944, 14.265], [9.208, 3.631, 10.137], [4.786, 4.789, 11.475], [10.433, 10.126, 8.461], [3.982, 9.848, 9.918], [8.683, 1.14, 9.648], [9.013, 8.236, 10.21], [3.338, 1.799, 9.581], [7.929, 7.449, 9.304], [9.747, 3.645, 5.282], [7.304, 3.575, 8.375], [9.928, 2.061, 5.662], [3.164, 4.797, 11.607], [3.023, 10.305, 12.394], [4.35, 5.27, 8.69], [6.373, 3.944, 7.081], [2.448, 8.118, 10.761], [0.784, 9.171, 7.449], [3.167, 4.187, 8.571], [10.257, 4.556, 13.567], [8.685, 4.991, 13.467], [6.188, 0.344, 5.552], [8.029, 0.079, 7.397], [1.421, 7.861, 8.135], [8.941, 2.194, 10.82], [2.064, 2.247, 7.323], [4.922, 0.519, 7.904], [6.072, 2.019, 11.882], [10.311, 8.581, 6.312], [8.949, 4.845, 6.063], [3.718, 6.763, 8.77], [3.648, 3.523, 17.755], [7.127, 3.077, 14.468], [8.549, 4.469, 8.929], [4.547, 0.757, 9.453], [1.906, 10.106, 6.766], [2.13, 1.106, 6.189], [4.969, 6.024, 15.341], [5.07, 1.144, 6.404], [5.334, 5.141, 7.422], [2.736, 0.408, 13.885], [4.86, 8.543, 11.963], [5.673, 1.27, 10.503], [8.1, 5.86, 9.56], [7.746, 10.481, 5.791], [3.649, 1.097, 5.606], [9.071, 6.394, 5.558], [5.234, 4.789, 9.931], [5.328, 3.43, 12.131], [9.815, 1.931, 7.291], [0.899, 1.515, 5.191], [3.312, 9.978, 15.062], [9.45, 4.824, 7.62], [9.256, 0.728, 8.23], [8.181, 7.773, 7.718], [7.981, 8.925, 5.352], [0.459, 4.72, 12.159], [7.667, 2.262, 11.794], [8.751, 1.072, 5.074], [3.55, 9.198, 11.319], [6.442, 7.719, 9.962], [1.259, 3.211, 9.886], [1.875, 3.668, 19.83], [7.058, 9.067, 23.497], [5.43, 7.364, 18.481], [8.808, 6.483, 22.398], [5.305, 1.231, 22.395], [3.538, 4.921, 19.808], [5.306, 6.48, 22.399], [5.33, 6.166, 20.238], [7.076, 4.78, 19.79], [0.076, 8.47, 18.508], [8.72, 2.135, 18.661], [9.096, 1.853, 16.466], [1.804, 10.362, 23.866], [0.106, 0.924, 18.432], [0.061, 5.074, 21.919], [3.401, 6.486, 18.554], [0.057, 9.07, 23.498], [1.806, 6.481, 22.402], [0.053, 10.324, 21.913], [2.072, 8.869, 19.644], [1.837, 0.902, 20.281], [3.554, 10.319, 21.911], [0.057, 3.818, 23.499], [7.058, 2.344, 22.107], [1.804, 2.668, 23.923], [5.179, 3.682, 19.874], [8.694, 7.605, 18.396], [3.505, 1.042, 18.3], [8.805, 3.642, 20.093], [8.808, 7.919, 23.925], [1.666, 6.186, 20.277], [5.306, 10.36, 23.868], [6.996, 10.017, 19.797], [0.058, 7.6, 22.107], [10.397, 3.449, 18.187], [0.24, 6.009, 18.101], [8.804, 10.36, 23.872], [3.627, 10.128, 19.779], [8.808, 1.232, 22.397], [3.557, 9.067, 23.496], [0.083, 10.004, 19.834], [1.806, 7.921, 23.926], [6.84, 0.275, 15.607], [7.214, 6.178, 18.408], [7.058, 10.317, 21.912], [3.556, 7.594, 22.11], [5.306, 1.003, 20.216], [8.949, 6.21, 20.215], [5.211, 8.915, 19.999], [5.365, 2.212, 18.478], [0.056, 2.352, 22.105], [1.766, 2.132, 18.55], [10.187, 2.934, 14.095], [7.057, 7.594, 22.108], [8.803, 5.11, 23.869], [10.212, 3.66, 16.19], [8.8, 0.927, 20.281], [8.754, 8.965, 19.99], [5.306, 2.668, 23.922], [3.553, 5.067, 21.916], [0.002, 4.859, 19.822], [6.994, 8.672, 18.246], [7.054, 5.068, 21.914], [3.556, 2.345, 22.108], [5.304, 5.109, 23.872], [3.555, 3.816, 23.499], [8.808, 2.668, 23.925], [1.804, 1.233, 22.394], [5.114, 2.199, 16.151], [5.307, 7.919, 23.922], [7.057, 3.816, 23.497], [1.806, 5.111, 23.878], [8.912, 8.151, 16.385], [10.249, 1.31, 13.392], [4.335, 8.889, 17.502], [1.632, 2.673, 16.398], [8.939, 0.366, 14.006], [3.54, 8.525, 15.998], [8.498, 4.642, 16.034], [5.5, 6.106, 12.043], [5.705, 1.128, 13.206], [10.197, 1.634, 11.696], [8.575, 0.311, 15.74], [4.273, 7.408, 14.827], [9.131, 8.222, 12.023], [7.074, 3.369, 18.269], [9.3, 9.538, 16.715], [7.035, 0.91, 18.331], [1.591, 4.643, 10.856], [3.406, 3.126, 15.826], [0.503, 5.042, 14.903], [6.181, 1.665, 14.806], [2.025, 7.843, 16.609], [3.885, 4.753, 15.079], [5.226, 6.179, 16.878], [1.118, 0.467, 13.984], [1.617, 7.317, 18.388]]}, "structure_after_r2SCAN": {"cell_angstrom": [10.5, 10.5, 29.0], "elements": "Si O Si Si Si O O O O Si O O Si O O O O O Si O O Si O O Si Si O Si O Si O O O O Si O O Si O Si O O O Si Si O Si Si Si O Si O O O Si O O O O O O O O Si O O O O O Si O O O Hf Hf Hf Hf Hf Hf O Hf O Hf O O O O O Hf Hf O O O O Hf O O O Hf O O O O O Hf O O O O Hf Hf Hf Hf O O O O O O O O Hf O Hf O O O Hf O O O O Hf O O O O Hf O Hf O O Hf O O Ge O O O Ge O O O O Ge O Ge O O O Ge Nb O Ge O O O O Nb", "tags": "1111011000111011111000110010011000100100011110010011110001100100001101111212212111112121222112222111121212112122121122111121122111221122222212221111111111111111111111111", "positions_angstrom": [[7.659, 4.424, 14.696], [6.376, 5.386, 14.578], [6.104, 7.505, 11.568], [2.246, 7.218, 9.378], [8.864, 7.868, 6.233], [7.434, 7.854, 12.41], [1.305, 5.976, 9.844], [5.533, 2.681, 6.57], [7.373, 4.471, 5.93], [2.384, 2.802, 8.786], [3.237, 1.709, 14.314], [9.218, 3.609, 10.138], [4.803, 4.749, 11.476], [10.433, 10.126, 8.461], [3.983, 9.834, 9.926], [8.673, 1.129, 9.643], [9.032, 8.221, 10.207], [3.339, 1.794, 9.579], [7.946, 7.434, 9.304], [9.747, 3.645, 5.282], [7.304, 3.575, 8.375], [9.928, 2.061, 5.662], [3.182, 4.774, 11.613], [3.025, 10.195, 12.41], [4.35, 5.27, 8.69], [6.373, 3.944, 7.081], [2.453, 8.078, 10.756], [0.784, 9.171, 7.449], [3.167, 4.187, 8.571], [10.305, 4.415, 13.604], [8.731, 4.821, 13.499], [6.188, 0.344, 5.552], [8.029, 0.079, 7.397], [1.421, 7.861, 8.135], [8.949, 2.17, 10.822], [2.064, 2.247, 7.323], [4.922, 0.519, 7.904], [6.083, 1.974, 11.869], [10.311, 8.581, 6.312], [8.949, 4.845, 6.063], [3.718, 6.763, 8.77], [3.699, 3.278, 17.768], [7.182, 2.879, 14.476], [8.559, 4.454, 8.932], [4.542, 0.743, 9.452], [1.906, 10.106, 6.766], [2.13, 1.106, 6.189], [4.99, 5.785, 15.313], [5.07, 1.144, 6.404], [5.334, 5.141, 7.422], [2.705, 0.198, 13.92], [4.884, 8.487, 11.943], [5.687, 1.253, 10.476], [8.126, 5.847, 9.57], [7.746, 10.481, 5.791], [3.649, 1.097, 5.606], [9.071, 6.394, 5.558], [5.232, 4.772, 9.927], [5.333, 3.381, 12.127], [9.815, 1.931, 7.291], [0.899, 1.515, 5.191], [3.238, 9.713, 15.071], [9.45, 4.824, 7.62], [9.256, 0.728, 8.23], [8.181, 7.773, 7.718], [7.981, 8.925, 5.352], [0.501, 4.657, 12.2], [7.678, 2.226, 11.796], [8.751, 1.072, 5.074], [3.568, 9.137, 11.309], [6.459, 7.685, 9.961], [1.264, 3.199, 9.892], [1.908, 3.361, 19.82], [7.098, 8.726, 23.478], [5.47, 7.067, 18.463], [8.848, 6.141, 22.379], [5.345, 0.89, 22.376], [3.585, 4.601, 19.781], [5.346, 6.139, 22.38], [5.372, 5.844, 20.215], [7.112, 4.475, 19.769], [0.113, 8.192, 18.454], [8.756, 1.83, 18.642], [9.135, 1.602, 16.438], [1.844, 10.02, 23.847], [0.145, 0.625, 18.408], [0.101, 4.733, 21.9], [3.442, 6.195, 18.56], [0.097, 8.728, 23.479], [1.846, 6.14, 22.383], [0.093, 9.982, 21.895], [2.106, 8.559, 19.636], [1.872, 0.586, 20.257], [3.594, 9.977, 21.892], [0.097, 3.476, 23.481], [7.098, 2.003, 22.089], [1.844, 2.326, 23.904], [5.221, 3.363, 19.874], [8.734, 7.308, 18.358], [3.54, 0.767, 18.279], [8.837, 3.316, 20.085], [8.848, 7.577, 23.906], [1.689, 5.877, 20.247], [5.346, 10.018, 23.849], [7.036, 9.7, 19.771], [0.098, 7.258, 22.088], [10.426, 3.149, 18.19], [0.247, 5.711, 18.084], [8.844, 10.019, 23.853], [3.666, 9.821, 19.753], [8.848, 0.89, 22.378], [3.597, 8.726, 23.477], [0.116, 9.699, 19.805], [1.846, 7.58, 23.907], [6.854, 0.051, 15.533], [7.251, 5.88, 18.394], [7.098, 9.976, 21.893], [3.596, 7.252, 22.091], [5.342, 0.682, 20.19], [8.982, 5.888, 20.199], [5.24, 8.606, 19.98], [5.41, 1.916, 18.472], [0.096, 2.01, 22.086], [1.791, 1.832, 18.543], [10.25, 2.778, 14.096], [7.097, 7.253, 22.09], [8.843, 4.768, 23.85], [10.247, 3.45, 16.21], [8.844, 0.597, 20.253], [8.796, 8.639, 19.962], [5.346, 2.326, 23.903], [3.593, 4.725, 21.897], [0.024, 4.544, 19.81], [7.03, 8.37, 18.223], [7.094, 4.727, 21.895], [3.596, 2.003, 22.089], [5.344, 4.767, 23.853], [3.595, 3.474, 23.48], [8.848, 2.327, 23.906], [1.844, 0.892, 22.375], [5.149, 1.968, 16.138], [5.347, 7.577, 23.903], [7.097, 3.474, 23.478], [1.846, 4.769, 23.86], [8.919, 7.878, 16.339], [10.248, 1.169, 13.363], [4.363, 8.612, 17.484], [1.67, 2.454, 16.414], [8.924, 0.219, 13.944], [3.546, 8.26, 15.989], [8.531, 4.426, 16.054], [5.534, 6.053, 12.051], [5.716, 1.035, 13.157], [10.203, 1.579, 11.682], [8.593, 0.076, 15.69], [4.301, 7.175, 14.81], [9.157, 8.196, 12.021], [7.11, 3.071, 18.252], [9.312, 9.272, 16.625], [7.074, 0.606, 18.307], [1.605, 4.62, 10.873], [3.442, 2.904, 15.844], [0.551, 4.854, 14.956], [6.214, 1.476, 14.778], [2.065, 7.526, 16.616], [3.905, 4.523, 15.056], [5.249, 5.905, 16.854], [1.087, 0.285, 13.97], [1.642, 7.011, 18.395]]}, "run_times": ["melt and quench of 2 cells with the learned potential PET-MAD, 64 runs (169 atoms): 3,325 to 6,371 s each on 4 vCPUs (AMD EPYC, Intel Xeon).", "r²SCAN relaxation, 128 runs (169 atoms): 109 to 1,990 s each on 16 vCPUs (AMD EPYC, Intel Xeon).", "HSE06 single point, 4 runs (169 atoms): 419 to 728 s each on 16 vCPUs (AMD EPYC, Intel Xeon)."]}